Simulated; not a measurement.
{"material": "amorphous Si₅₆Al₄₄ oxynitride with 11% N", "family": "silicate, aluminate and oxynitride glasses", "design": {"Al": 44, "Mg": 0, "Sr": 0, "La": 0, "Y": 0, "Sc": 0, "Ta": 0, "Ti": 0, "nitrogen": 11}, "nominal_atomic_percent": {"Si": 20.84, "Al": 16.37, "O": 55.88, "N": 6.91}, "method": "A learned potential (a NEP fitted to r²SCAN) cooled 16 melts of about 402 atoms from 3793 K at 7 K/ps in LAMMPS. Anions were kept from pairing in the melts, and any percentage of N in the name is of the anions. The densities and neighbours are the potential's, at 300 K, over the 16 that stayed amorphous. The mean coordination counts the anions around a cation, which lie within 2.4 Å of Al and 2.1 Å of Si, or 0.1 Å more for nitrogen. The neighbours are counted in the same way. The rest are means over small cells, which the potential quenched faster. r²SCAN in the DFT code relaxed the atoms without spin, in a cell whose volume the potential had set, and HSE06 was run on the result. A gap lies between a cell's highest filled and lowest empty levels at Γ, so tail and defect states count. The formation energy is from the elements' crystals and O₂ and N₂ molecules, with no correction. The quench is many orders of magnitude faster than any real melt's, and the glass has no hydrogen or pores, so a deposited film may be denser or lighter. This composition may crystallise, unmix or lose nitrogen when it is really melted.", "check_against_measurements": {"summary": "This method's density was compared with 56 measurements on bulk silicate, aluminate and oxynitride glasses, of which 23 were new after the potential's last refit. It was 4% low on average and 11% low at worst, in the only glass with Ta, and a change between two glasses was off by 3.7% (root mean square). Only one glass had Ti, and every one with nitrogen also had Mg, Sr, Sc, Y or La. The number density is the same quantity over the known mean mass, so it has the same errors. No deposited film was compared, and nor was any gap, formation energy or coordination number.", "properties": {"density": {"bar": "met", "least_change_taken_as_resolved": "8%"}, "number density": {"bar": "met", "least_change_taken_as_resolved": "8%"}}}, "density_g_per_cm3": {"mean": 2.575, "standard_error": 0.015}, "atoms_per_nm3": {"mean": 76.861, "standard_error": 0.457}, "mean_coordination": {"mean": 4.108, "standard_error": 0.006}, "formation_energy_ev_per_atom": {"mean": -2.753, "standard_error": 0.011}, "r2scan_gap_ev": {"mean": 3.818, "standard_error": 0.125}, "hse06_gap_ev": {"mean": 4.779, "standard_error": 0.13}, "each_glass_density_g_per_cm3": [2.563, 2.56, 2.642, 2.49, 2.592, 2.644, 2.638, 2.661, 2.565, 2.599, 2.534, 2.634, 2.472, 2.605, 2.514, 2.494], "neighbours": {"Al": {"O": {"number": 3.777, "distance_angstrom": 1.815}, "N": {"number": 0.464, "distance_angstrom": 1.882}}, "Si": {"O": {"number": 3.333, "distance_angstrom": 1.636}, "N": {"number": 0.671, "distance_angstrom": 1.721}}}, "small_cells": {"asked": 6, "relaxed": 6, "with_hse06": 6, "whose_relaxation_ended_early": 0, "with_crystalline_order": 0}, "run_times": ["a learned potential's quench at 7 K/ps in LAMMPS, 4 melts to a run, 4 runs (398 to 403 atoms): 4,027 to 4,155 s each on 4 vCPUs (AMD EPYC).", "a learned potential's quench of 6 small cells in LAMMPS (78 atoms): 203 s on 4 vCPUs (AMD EPYC).", "r²SCAN relaxation, 6 runs (78 to 83 atoms): 14 to 45 s each on 16 vCPUs (AMD EPYC).", "r²SCAN single point, 6 runs (78 to 83 atoms): 8 to 11 s each on 16 vCPUs (AMD EPYC).", "HSE06 single point, 6 runs (78 to 83 atoms): 13 to 28 s each on 16 vCPUs (AMD EPYC)."]}